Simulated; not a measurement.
{"material": "amorphous Si₀.₈Er₀.₂O₁.₉ on GaN", "family": "amorphous insulators on GaN and silicon carbide", "design": {"channel": "GaN", "host": "Si", "guest": "Er", "share": 0.2, "nitrogen": 0}, "what": "band alignment of amorphous Si₀.₈Er₀.₂O₁.₉ on GaN(0001)", "method": "The line-up is the mean of 10 stacks in r²SCAN, and the insulator's edges are the median of 6 vibrating cells in dielectric-dependent PBE0. All were quenched with the learned potential PET-MAD. The channel's edges are HSE06's, with spin–orbit coupling. The code is our DFT code, but for the channel's lattice and spin–orbit shift and the permittivity, which are VASP's. The interfaces are abrupt, with no interlayer. A stack has a gap if r²SCAN gives it over 0.3 eV at its one k-point. The others are averaged in, and the barriers are unsound if they are the majority. The optical permittivity is from r²SCAN in VASP.", "check_against_measurements": {"summary": "Barriers for holes were compared with 18 photoemission values from three groups, mostly of simple oxides on GaN. A change of insulator within one group's values was 0.63 eV off, against 1.03 eV for predicting no change, but among the metal oxides alone it was hardly better than predicting no change. Barriers for electrons failed the same check (1.6 eV off, no better than no change), and oxynitrides, the interface's own dipole and the other properties are unchecked.", "properties": {"barrier for holes": {"bar": "missed, with an error in a change of 0.63 eV, where 0.5 was allowed and predicting no change gives 1.03", "least_change_taken_as_resolved": "0.65 eV"}}, "failed": {"barrier for electrons": "an error in a change of 1.63 eV, against a bar of 0.50 and 1.60 for predicting no change"}}, "known_limit": "Against 12 measured cases on GaN and SiC, ten of this method's conduction edges were within about 0.8 eV, as often high as low. MgO's was about 3 eV too low, and that of an oxide of Al and Ti 1.5 eV too high. So a change in the barrier for electrons between insulators was no better than predicting none. Where our DFT code holds a lanthanide's 4f shell in the core, it uses pslibrary's PAW files with an added f projector. That projector was set by agreement with VASP, so a repeat in VASP isn't wholly independent.", "caveats": ["The learned potential treated Er as Y. DFT has Er with its 4f shell in the core, so the edges leave out any 4f levels.", "By our own rule, a cell is partly crystallised if its cations' strongest Bragg peak is over half a perfect crystal's. Glassy ones have 0.15 to 0.4 of it, and some lie between.", "The hybrid's gaps of these glasses can miss those of real films by about 2 eV either way. Silica's is 9.9 eV against a measured 8.9 (Afanas'ev and Stesmans, 2000), and MgO's barriers on GaN are 2.3 eV for holes and 0.1 for electrons, against a measured 1.2 and 2.8 (Supardan and colleagues, 2019)."], "against_photoemission": "This very pair wasn't compared. In the check's SiO₂ on GaN, the barrier for holes is within 0.1 eV of the median of 2 series of measurements (whose values span 1.2 eV). This design may miss by another amount.", "percent_of_stacks_with_a_gap": 90.0, "channel_gap_ev": 3.154, "values": {"electron_barrier_ev": 3.54, "hole_barrier_ev": 1.682, "insulator_gap_ev": 8.376, "density_g_cm3": 3.374, "optical_permittivity": 2.374}, "standard_errors_of_sampling": {"electron_barrier_ev": 0.261, "hole_barrier_ev": 0.254, "insulator_gap_ev": 0.114, "density_g_cm3": 0.052, "optical_permittivity": 0.029}, "partly_crystallised_but_counted_with_the_rest": {"stacks": "0 of 10", "cells_of_the_glass": "0 of 6"}, "definitions": "The barrier for holes is the channel's valence edge less the insulator's, and that for electrons is the insulator's conduction edge less the channel's. By our own rule, the glass's valence edge passes over one filled level for every 20 anions, which in oxides usually puts it 0.2 to 0.7 eV under the highest, and with nitrogen can put it further. Its conduction edge passes over up to as many empty levels that are spread over fewer than ten atoms.", "run_times": ["r²SCAN and HSE06 on the channel's crystal in our DFT code (4 atoms): 11 s on 16 vCPUs (Intel Xeon).", "melt, quench and vibrations of the glass with PET-MAD, 6 runs (116 atoms): 2,197 to 2,399 s each on 4 vCPUs (AMD EPYC).", "r²SCAN relaxation of the glass in our DFT code, 6 runs (116 atoms): 163 to 704 s each on 16 vCPUs (AMD EPYC, Intel Xeon).", "levels of the glass in our DFT code, once with HSE06 and twice with dielectric-dependent PBE0, 6 runs (116 atoms): 194 to 747 s each on 16 vCPUs (AMD EPYC, Intel Xeon).", "melt and quench of the insulator on the channel with PET-MAD, 10 runs (293 atoms): 1,230 to 1,949 s each on 16 vCPUs (AMD EPYC).", "r²SCAN relaxation of the stack in our DFT code, 10 runs (383 atoms): 354 to 1,063 s each on 16 vCPUs (AMD EPYC, Intel Xeon)."]}